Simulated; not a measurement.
{"formula": "ErNi4Au", "space_group": "F-43m", "property": "Mössbauer parameters", "of": {"nucleus": "197Au"}, "method": {"name": "r²SCAN", "program": "our DFT code", "known_error": "In our tests on ten salts, and no alloy, its splittings missed the measured ones by 0.4 mm/s on average, and by as much where they were small."}, "notes": ["The parameters are for atoms at rest. They are calculated with harder PAW data than usual. Velocities are for the γ ray of 77.3 keV.", "The hyperfine field rests on the calculated magnetic order, leaves out its orbital and dipolar parts, which can be as large, and isn't given as a value. It has hardly been tested at this nucleus, and may be several times off.", "The line was fitted to shifts from −1.47 to +2.45 mm/s, so one outside that range may be further off.", "The values leave out spin–orbit coupling.", "The remaining notes are on the crystal's structure and ground state.", "Er is calculated as trivalent, with its 4f electrons held in the core, so their moment and levels are left out. Its PAW file is pslibrary's, regenerated with an added f projector that was set by agreement with VASP.", "The ground state's values with spin–orbit coupling are our DFT code's without it, plus the changes that VASP finds in r²SCAN, since our DFT code can't add it with our PAW files that hold 4f electrons in the core."], "caution": "The crystal's structure or ground state is in some doubt; see the notes after the results.", "values": {"sites": {"Au": {"isomer_shift_mm_per_s": null, "quadrupole_splitting_mm_per_s": 0, "contact_hyperfine_field_T": null}}}, "structure": {"cell": {"a": 6.881}, "sites": [["Er", "4a", 0, 0, 0], ["Ni", "16e", 0.6242, 0.6242, 0.6242], ["Au", "4c", 0.25, 0.25, 0.25]], "relaxed_in": "r²SCAN", "starting_structure": "a calculated one from the Materials Project"}, "ground_state": {"method": "r²SCAN", "program": "our DFT code", "energy_above_hull_meV_per_atom": 12, "magnetic_order_without_4f_moments": "ferromagnetic"}, "notes_on_the_results": {"notes": ["At Au the isomer shift comes out as +3.01 mm/s.", "At Au the calculation gives a contact hyperfine field of +36.9 T, counted as positive along the crystal's net spin moment.", "By Löwdin's projections, Au's d orbitals hold 9.64 electrons. These counts move charge from anions to cations, so they compare only between sites with like neighbours, and to about 0.03 electron.", "The isomer shift is against a source in Pt, from the density at the nucleus by a straight line that is fitted to the measured shifts of 12 sites. It misses those by nearly a fifth of their range, so the shift isn't given as a value. Any hyperfine field from the 4f moments of Er is left out.", "The remaining notes are on the crystal's structure and ground state.", "DFT often gives a metal weak moments, outside its 4f shells, that the real one lacks, so this one's may not be real."]}, "run_times": {"this_property": ["Our DFT code, r²SCAN single point with electric field gradients (6 atoms, 17×17×17 k-mesh, spin-polarised, 800 eV cutoff): 44 s on 16 vCPUs (AMD EPYC).", "Our DFT code, r²SCAN single point with electric field gradients (6 atoms, 13×13×13 k-mesh, spin-polarised, 800 eV cutoff): 77 s on 4 vCPUs (AMD EPYC).", "Our DFT code, r²SCAN single point (6 atoms, 10×10×10 k-mesh, spin-polarised): 42 s on 4 vCPUs (AMD EPYC).", "Together these used 20 vCPU-minutes."]}}